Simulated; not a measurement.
{"formula": "Ag(AsF6)2", "space_group": "P-1", "property": "one free layer's structure and bands, and the energy to peel it off the crystal", "method": {"name": "r²SCAN+rVV10, with HSE06 for the gap that is marked so", "program": "dft", "known_error": "Layers with moments or a Hubbard U are all but untested against measurement, and in our tests of r²SCAN+rVV10 on others its exfoliation energies lay within the wide scatter of measurements for three crystals and 35% under the one measurement for a fourth, the gaps of 11 monolayers were on average a fifth narrower than tunnelling spectra give on a substrate (which itself narrows them), and the ionisation energies of three dichalcogenides were within 0.15 eV of the usual values on a substrate, so that with the narrow gaps their affinities came out 0.4 to 0.6 eV too large, while wide-gap BN's ionisation energy was 1.5 eV too small. Those tests were all without HSE06."}, "notes": ["Here k is in the reciprocal vectors of the layer's cell.", "The layer's values leave out spin–orbit coupling.", "The free layer keeps the order of spins that it has within the crystal, and no other was tried.", "The shortest contact between the crystal's layers is F–F.", "The layer was relaxed with about 14 Å of vacuum between its images, keeping its symmetry, and wasn't tested for distortions or unstable vibrations. Its cell is converged to about 0.3% by its stress, with any steps made between relaxations in fixed cells.", "The space group and the ground state are the bulk crystal's, as are the sizes of the errors in the later notes, though their warnings about the method hold for the layer too.", "The remaining notes are on the crystal's structure and ground state.", "Without a U, the gap in r²SCAN+rVV10 of a compound with moments on an open d shell can be several times too narrow.", "r²SCAN+rVV10 can choose the wrong magnetic order, or give one to a crystal that really has none."], "caution": "Some of these results are doubtful; see the notes after them.", "structure": {"free_layer": {"layer_group_in_its_standard_setting": "p-1", "cell": {"a": 4.966, "b": 5.16, "gamma": 112.94}, "columns": ["element", "x", "y", "height_Å", "moment_within_its_sphere_μB"], "atoms": [["Ag", 0.0, 0.0, 0.0, 0.61], ["As", 0.7205, 0.4051, -2.147, 0.0], ["As", 0.2795, 0.5949, 2.147, 0.0], ["F", 0.6501, 0.5554, -3.525, 0.0], ["F", 0.7702, 0.1354, -2.924, 0.0], ["F", 0.0851, 0.6148, -2.12, 0.0], ["F", 0.3523, 0.2082, -1.865, 0.01], ["F", 0.669, 0.6697, -1.076, 0.09], ["F", 0.775, 0.2584, -0.53, 0.08], ["F", 0.225, 0.7416, 0.53, 0.08], ["F", 0.331, 0.3303, 1.076, 0.09], ["F", 0.6477, 0.7918, 1.865, 0.01], ["F", 0.9149, 0.3852, 2.12, 0.0], ["F", 0.2298, 0.8646, 2.924, 0.0], ["F", 0.3499, 0.4446, 3.525, 0.0]], "relaxed_in": "r²SCAN+rVV10"}, "bulk_crystal": {"cell": {"a": 4.98, "b": 5.142, "c": 8.286, "alpha": 75.84, "beta": 88.8, "gamma": 67.5}, "sites": [["Ag", "1a", 0, 0, 0], ["As", "2i", 0.2451, 0.5225, 0.7332], ["F", "2i", 0.1174, 0.271, 0.2671], ["F", "2i", 0.1862, 0.2899, 0.6383], ["F", "2i", 0.2154, 0.2889, 0.9359], ["F", "2i", 0.2946, 0.7476, 0.5606], ["F", "2i", 0.3119, 0.7319, 0.8654], ["F", "2i", 0.3842, 0.688, 0.2285]], "relaxed_in": "r²SCAN+rVV10", "starting_structure": "a guess, made by putting other elements into another crystal's structure, and relaxing or resizing it with learned potentials"}}, "values": {"exfoliation_energy_meV_per_Å2": 14.4, "exfoliation_energy_meV_per_atom": 23, "layer_band_gap_eV": 1.16, "layer_gap_is_direct": true, "layer_valence_top_at": "k = (0.5, −0.5)", "layer_conduction_bottom_at": "k = (0.5, −0.5)", "layer_band_gap_hse06_eV": 3.02, "layer_ionisation_energy_eV": 10.42, "layer_electron_affinity_eV": 9.26, "layer_magnetic_order": "ferromagnetic", "layer_net_moment_μB_per_formula_unit": 1.0, "layer_thickness_between_outermost_nuclei_Å": 7.05, "layer_strain_when_freed_percent": {"least": -0.7, "greatest": 0.4}, "layer_spacing_in_the_crystal_Å": 8.01, "shortest_contact_between_layers_Å": 2.84}, "ground_state": {"method": "r²SCAN+rVV10", "program": "dft", "energy_above_hull_meV_per_atom": 0, "magnetic_order": "ferromagnetic", "kind_of_order_is_decided_in_this_method": false}, "notes_on_the_results": {"notes": ["Where the edges lie is less sure than the gap, since other valleys may come close.", "In HSE06, by the DFT code, at the same positions and without spin–orbit coupling, the layer's gap is 3.02 eV. The crystal's gap in HSE06 is 2.99 eV.", "The remaining notes are on the crystal's structure and ground state.", "The magnetic order is undecided, since the lowest states are too close to rank with confidence."]}, "run_times": {"this_property": ["r²SCAN+rVV10 single point, 8 runs (15 atoms, spin-polarised): from 9 s (25 k-points, cell with vacuum) to 15 s (100 k-points) on 16 vCPUs (AMD EPYC), summing to 97 s.", "r²SCAN+rVV10 relaxation in a fixed cell, 5 runs (15 atoms, 25 k-points, spin-polarised, cell with vacuum, 6 steps): 12 to 19 s each on 16 vCPUs (AMD EPYC), summing to 81 s.", "r²SCAN+rVV10 single point with band energies, 2 runs (15 atoms, 25 k-points, spin-polarised, cell with vacuum): 15 s (bands at 14 k-points) and 29 s (bands at 84 k-points) on 16 vCPUs (AMD EPYC).", "HSE06 single point with band energies (15 atoms, 20 k-points, bands at 2 k-points, spin-polarised, cell with vacuum): 47 s on 32 vCPUs (AMD EPYC).", "HSE06 single point with band energies (15 atoms, 40 k-points, bands at 2 k-points, spin-polarised): 46 s on 16 vCPUs (AMD EPYC).", "Together these used 97 vCPU-minutes."]}}